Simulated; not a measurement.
{"formula": "YAlIrO6", "space_group": "P-31c", "property": "phonon spectrum", "method": {"name": "harmonic phonons by finite displacements in r²SCAN", "program": "The DFT code for the forces and phonopy 4.13 for the interpolation, with our own scripts for the force constants and sums", "known_error": "In our tests of r²SCAN on magnetic insulators, mostly with a U, the highest optical frequency at Γ, without any longitudinal shift, was typically 1% from the measured one and at worst 35% (17 crystals), and the entropy, which lacks the spins' part, up to 22% too low (4)."}, "notes": ["The force constants are from frozen waves at 6 distinct wavevectors, on a superlattice that is at least 10 Å across.", "Its magnetic state has less symmetry than its space group, as has any distortion that comes with it, which can split modes, and where it makes two kinds of one named point, the softer is listed.", "The LO–TO splitting is from Born charges and ε∞ found by perturbation theory with PBEsol+U, on the crystal as relaxed in PBEsol+U, with a U of 2.5 eV on Ir, so the longitudinal modes and the highest frequency are less sure than the rest.", "The sums over the modes are given whether or not the crystal survives to each temperature, and leave out anharmonicity, thermal expansion and the spins' part.", "An instability between the calculated wavevectors could be missed, as could a weak one to a uniform strain.", "The Debye temperature is that of a Debye spectrum with the same mean frequency, and can lie far from the usual one, which rests on the sound waves.", "The dispersion's lines are in the reciprocal axes of the conventional cell, and run from Γ up to the wave that doubles the primitive cell. A point with * is interpolated, which is least sure for the lowest branches, and can make a real mode imaginary. At ζ = 0 the longitudinal modes have their shift for that direction. The moments make some equivalent directions unlike. Each line is only one of those, and its indices don't say which.", "The values leave out spin–orbit coupling.", "The remaining notes are on the crystal's structure and ground state.", "The magnetic orders were compared without spin–orbit coupling, which is strong on Ir, and can change which is lowest.", "r²SCAN can choose the wrong magnetic order, or give one to a crystal that really has none."], "caution": "The crystal's structure or ground state is in some doubt; see the notes after the results.", "structure": {"cell": {"a": 5.009, "c": 9.732}, "sites": [["Y", "2b", 0, 0, 0], ["Al", "2c", "1/3", "2/3", 0.25], ["Ir", "2d", "2/3", "1/3", 0.25], ["O", "12i", 0.0043, 0.3643, 0.143]], "relaxed_in": "r²SCAN", "starting_structure": "a calculated one from the Alexandria database"}, "values": {"has_imaginary_modes": false, "highest_frequency_cm-1": 757, "optical_frequencies_at_gamma_cm-1": [94, 94, 121, 134, 134, 162, 162, 171, 208, 231, 234, 235, 240, 269, 274, 307, 318, 323, 335, 340, 341, 343, 376, 394, 395, 400, 401, 448, 448, 460, 460, 509, 514, 522, 522, 526, 532, 593, 598, 608, 610, 614, 616, 631, 637, 639, 658, 660, 736, 754, 757], "frequencies_at_zone_boundary_cm-1": {"M": [57, 84, 88, 119, 121, 128, 140, 142, 162, 165, 179, 185, 208, 209, 254, 264, 268, 278, 305, 306, 317, 324, 339, 347, 352, 360, 393, 394, 398, 404, 456, 456, 459, 465, 520, 527, 528, 533, 574, 574, 585, 604, 609, 610, 616, 641, 642, 643, 649, 664, 713, 723, 727, 736], "A": [59, 59, 59, 59, 87, 87, 152, 152, 153, 153, 206, 206, 243, 243, 250, 250, 255, 255, 328, 328, 331, 331, 333, 333, 367, 367, 397, 397, 398, 398, 454, 454, 454, 454, 515, 515, 520, 520, 532, 532, 601, 601, 606, 606, 610, 610, 650, 650, 652, 652, 734, 734, 755, 755], "L": [88, 89, 92, 92, 126, 127, 138, 138, 160, 161, 192, 192, 198, 200, 255, 257, 277, 280, 309, 310, 319, 319, 340, 341, 357, 357, 390, 391, 403, 404, 456, 456, 461, 462, 525, 525, 528, 529, 574, 574, 593, 595, 612, 612, 619, 620, 642, 644, 662, 663, 717, 718, 731, 732]}, "dispersion_cm-1": {"(ζ, 0, 0)": {"ζ = 0": [0, 0, 0, 94, 94, 121, 134, 137, 162, 171, 180, 208, 231, 234, 235, 240, 269, 274, 307, 321, 334, 335, 340, 341, 343, 376, 395, 396, 400, 401, 448, 458, 460, 460, 513, 522, 522, 526, 532, 582, 595, 608, 610, 613, 614, 616, 632, 638, 658, 660, 666, 736, 754, 756], "ζ = 1/4*": [58, 79, 79, 101, 115, 127, 138, 141, 149, 166, 168, 202, 207, 215, 243, 258, 268, 272, 306, 320, 325, 331, 334, 345, 359, 372, 386, 393, 399, 401, 457, 458, 459, 465, 508, 518, 533, 536, 550, 578, 592, 604, 608, 611, 617, 632, 634, 647, 655, 657, 687, 733, 733, 750], "ζ = 1/2": [57, 84, 88, 119, 121, 128, 140, 142, 162, 165, 179, 185, 208, 209, 254, 264, 268, 278, 305, 306, 317, 324, 339, 347, 352, 360, 393, 394, 398, 404, 456, 456, 459, 465, 520, 527, 528, 533, 574, 574, 585, 604, 609, 610, 616, 641, 642, 643, 649, 664, 713, 723, 727, 736]}, "(ζ, ζ, 0)": {"ζ = 0": [0, 0, 0, 94, 94, 121, 134, 137, 162, 171, 180, 208, 231, 234, 235, 240, 269, 274, 307, 319, 335, 336, 340, 341, 343, 376, 394, 396, 400, 401, 448, 459, 460, 460, 510, 522, 522, 526, 532, 580, 597, 608, 610, 613, 614, 616, 631, 637, 658, 660, 668, 736, 754, 756], "ζ = 1/3*": [92, 93, 121, 122, 128, 129, 132, 139, 156, 158, 165, 174, 220, 220, 234, 244, 274, 276, 300, 302, 328, 329, 343, 343, 361, 371, 392, 392, 396, 397, 459, 460, 467, 468, 520, 522, 525, 527, 569, 569, 594, 596, 613, 614, 616, 617, 637, 638, 674, 675, 713, 722, 726, 727], "ζ = 1/2": [57, 84, 88, 119, 121, 128, 140, 142, 162, 165, 179, 185, 208, 209, 254, 264, 268, 278, 305, 306, 317, 324, 339, 347, 352, 360, 393, 394, 398, 404, 456, 456, 459, 465, 520, 527, 528, 533, 574, 574, 585, 604, 609, 610, 616, 641, 642, 643, 649, 664, 713, 723, 727, 736]}, "(0, 0, ζ)": {"ζ = 0": [0, 0, 0, 94, 94, 121, 134, 134, 162, 162, 196, 229, 231, 234, 235, 240, 269, 274, 318, 323, 334, 335, 340, 341, 343, 376, 394, 395, 400, 401, 448, 448, 460, 460, 509, 514, 522, 526, 531, 532, 593, 598, 608, 610, 614, 616, 637, 639, 658, 660, 711, 736, 754, 756], "ζ = 1/4*": [31, 31, 49, 82, 83, 112, 141, 141, 160, 160, 199, 217, 234, 239, 244, 246, 263, 268, 322, 326, 332, 333, 334, 338, 356, 374, 395, 396, 400, 401, 450, 450, 458, 459, 511, 516, 520, 524, 532, 532, 595, 600, 607, 610, 611, 612, 641, 644, 656, 658, 720, 737, 754, 756], "ζ = 1/2": [59, 59, 59, 59, 87, 87, 152, 152, 153, 153, 206, 206, 243, 243, 250, 250, 255, 255, 328, 328, 331, 331, 333, 333, 367, 367, 397, 397, 398, 398, 454, 454, 454, 454, 515, 515, 520, 520, 532, 532, 601, 601, 606, 606, 610, 610, 650, 650, 652, 652, 734, 734, 755, 755]}}, "density_of_states": {"bin_width_cm-1": 40, "percent_of_modes": [0, 2, 6, 9, 5, 5, 6, 4, 8, 8, 2, 7, 3, 6, 6, 9, 6, 3, 5]}, "mean_frequency_cm-1": 398, "mean_frequency_by_element_cm-1": {"Y": 161, "Al": 400, "Ir": 206, "O": 470}, "debye_temperature_of_the_mean_frequency_K": 764, "widest_gap_cm-1": 41, "branch_groups": [{"branches": 18, "range_cm-1": [0, 287], "kinetic_energy_percent": {"O": 35, "Y": 31, "Ir": 26}}, {"branches": 8, "range_cm-1": [295, 376], "kinetic_energy_percent": {"O": 79, "Al": 14}}, {"branches": 4, "range_cm-1": [385, 407], "kinetic_energy_percent": {"O": 55, "Al": 38}}, {"branches": 4, "range_cm-1": [448, 468], "kinetic_energy_percent": {"O": 88}}, {"branches": 20, "range_cm-1": [505, 757], "kinetic_energy_percent": {"O": 88}}], "zero_point_energy_meV_per_atom": 74.1, "vibrational_free_energy_meV_per_atom": {"50 K": 74, "100 K": 73, "200 K": 65, "298 K": 51, "600 K": -26, "1000 K": -183}, "vibrational_entropy_J_per_K_mol_atoms": {"50 K": 1.0, "100 K": 3.8, "200 K": 10.6, "298 K": 16.9, "600 K": 31.5, "1000 K": 43.5}, "isochoric_heat_capacity_J_per_K_mol_atoms": {"50 K": 2.3, "100 K": 6.4, "200 K": 13.6, "298 K": 18.1, "600 K": 22.8, "1000 K": 24.1}, "isochoric_specific_heat_at_298_K_J_per_g_K": 0.402, "mean_on_site_force_constant_N_per_m": {"Y": 163, "Al": 288, "Ir": 792, "O": 236}, "rms_displacement_along_one_axis_at_298_K_Å": {"Y": 0.071, "Al": 0.066, "Ir": 0.055, "O": 0.076}, "rms_displacement_along_one_axis_at_0_K_Å": {"Y": 0.037, "Al": 0.044, "Ir": 0.026, "O": 0.053}, "rms_displacement_by_axis_at_298_K_Å": {"Y": {"c": 0.062, "perpendicular to c": 0.076}, "Al": {"c": 0.074, "perpendicular to c": 0.061}, "Ir": {"c": 0.062, "perpendicular to c": 0.051}, "O": {"c": 0.08, "perpendicular to c": 0.074}}}, "ground_state": {"method": "r²SCAN", "program": "dft", "energy_above_hull_meV_per_atom": 18, "magnetic_order": "antiferromagnetic", "kind_of_order_is_decided_in_this_method": false}, "notes_on_the_results": {"notes": ["The optical frequencies at Γ are without the shift of the longitudinal modes, which takes none above the highest.", "The zone's boundary is listed only where a wave doubles the cell. The softest mode there has 47% of its kinetic energy on Y, 38% on Ir and 12% on O. Y moves furthest.", "The forces are those of its calculated antiferromagnetic order at 0 K.", "The remaining notes are on the crystal's structure and ground state.", "The magnetic order is undecided, since the states that were compared may fill their orbitals differently.", "Without a U, the gap in r²SCAN of a compound with moments on an open d shell can be several times too narrow."]}, "run_times": {"this_property": ["r²SCAN single point, 134 runs (spin-polarised): from 48 s (36 atoms, 128 k-points) to 6.5 min (72 atoms, 4×4×4 k-mesh) on 16 vCPUs, summing to 5.0 h.", "PBEsol+U single point, 6 runs (36 atoms, 24 k-points, spin-polarised): 26 to 49 s each on 4 vCPUs (AMD EPYC), summing to 4.1 min.", "PBEsol+U single point, 2 runs (36 atoms, spin-polarised): 14 s (90 k-points) and 41 s (128 k-points) on 16 vCPUs (AMD EPYC).", "PBEsol+U search for the lowest filling of the orbitals (36 atoms, 12 k-points, spin-polarised, light settings): 13 s on 4 vCPUs (AMD EPYC).", "PBEsol+U relaxation (36 atoms, 54 k-points, spin-polarised, 5 steps): 36 s on 16 vCPUs (AMD EPYC).", "PBEsol+U single point with band energies, 3 runs (36 atoms, 90 k-points, spin-polarised): from 17 s (bands at 10 k-points) to 60 s (bands at 121 k-points) on 16 vCPUs (AMD EPYC), summing to 1.9 min.", "PBEsol+U DFPT permittivity and Born charges with their ground state (36 atoms, 90 k-points, further k-points of its own for the field's response, spin-polarised): 5.3 min on 16 vCPUs (AMD EPYC).", "phonopy, phonon spectrum and thermal properties from given force constants (18 atoms): 14 s on 4 vCPUs (Intel Xeon).", "phonopy, phonon density of states from given force constants (18 atoms): 6 s on 4 vCPUs (Intel Xeon).", "phonopy, phonon dispersion from given force constants (18 atoms): 2 s on 4 vCPUs (Intel Xeon).", "Together these used 82 vCPU-hours."]}}